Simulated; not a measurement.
{"material": "amorphous Ge₄₉As₁₁Te₄₀", "family": "selector and phase-change alloys", "design": {"base": "Ge", "second": "Te", "second_percent": 40, "third": "As", "third_percent": 11, "fourth": null, "fourth_percent": 0}, "nominal_atomic_percent": {"As": 11.0, "Ge": 49.0, "Te": 40.0}, "method": "One cell of this glass, which learned potentials quenched from the melt and DFT then relaxed. One cell's values scatter about the glass's. The melts were cooled under a load, which was chosen to bring six trial glasses near their measured densities. So fast a quench leaves more disorder than a real glass has, and the composition may really crystallise or unmix. VASP then calculated the cells in r²SCAN+rVV10 at one k-point, without spin. A cell counts as relaxed if no force is over 0.15 eV/Å. A learned potential proposes how the ions follow a strain or a field, and directions in which it slides are pinned. That can leave one cell's modulus a fifth too high. The moduli are Voigt's averages, an upper bound. Neighbours are counted within 0.4 Å of the sum of their covalent radii but not across four-membered rings, and their means are over the atoms. The mean bond length averages each kind of bond's median. The formation energy is from the elements' crystals and molecules, whose runs had their own cutoff and k-meshes, with no correction. The electrons' responses are plain r²SCAN's. The spectrum is of independent electrons on a finer mesh, with the empty bands raised by HSE06's shift. Tauc's line is fitted where α is 100,000 to 400,000 per cm. The index is at 1550 nm, from that spectrum alone. The index leaves out the defects' absorption, below the Tauc gap or under 0.25 eV in r²SCAN. A nearly gapless cell's index can be a fifth from the others'.", "check_against_measurements": {"summary": "Against measurements on chalcogenide films and glasses, this method's mean error, and its root-mean-square error in a change, were: density 3% low and 4% (32 cases, and 1 with no value); Young's modulus 14% low and 20% (32 cases); index 7% high and 11% (18 cases); dielectric constant κ 4% high and 24% (8 cases, and 2 with no value); Tauc gap 22% low and 29% (27 cases). Over amorphous materials of all sorts, they were 1% high and 2% for 50 bond lengths, and 1% high and 13% for 53 coordination numbers. Between like materials the Tauc gap did no better than predicting no change. There were too few cases to judge dielectric constant κ. No formation energy or thermal conductivity was compared.", "properties": {"density": {"bar": "met", "least_change_taken_as_resolved": "10%"}, "Young's modulus": {"bar": "missed, with an error in a change of 20%, against a bar of 13% and 44% for predicting no change", "least_change_taken_as_resolved": "22%"}, "refractive index": {"bar": "missed, with an error in a change of 11%, against a bar of 3.5% and 22% for predicting no change", "least_change_taken_as_resolved": "13%"}, "mean bond length": {"bar": "missed, with an error in a change of 2.7% among films, against a bar of 2% and 22% for predicting no change", "least_change_taken_as_resolved": "4%"}, "mean coordination number": {"bar": "missed, with an error in a change of 13% (15% among films), against a bar of 10% and 69% for predicting no change", "least_change_taken_as_resolved": "17%"}}, "failed": {"Tauc gap, between like materials": "an error in a change of 29%, against a bar of 9% and 24% for predicting no change"}}, "atoms_in_the_cell": {"As": 10, "Ge": 48, "Te": 39}, "density_g_per_cm3": 5.368, "youngs_modulus_gpa": 30.682, "mean_coordination": 3.155, "mean_bond_length_angstrom": 2.635, "formation_energy_ev_per_atom": 0.086, "refractive_index": 4.909, "bulk_modulus_gpa": 23.198, "shear_modulus_gpa": 11.989, "electronic_dielectric_constant": 18.965, "hse06_gap_between_levels_at_gamma_ev": 0.785, "failures": [], "structure_from_the_learned_potential": {"cubic_cell_side_angstrom": 14.152, "positions_angstrom": {"As": [[1.725, 12.559, 5.49], [12.863, 4.867, 3.124], [3.363, 12.658, 13.901], [8.945, 4.17, 8.868], [3.355, 1.084, 2.978], [10.789, 6.807, 10.464], [5.391, 11.669, 2.822], [9.9, 1.645, 11.624], [13.85, 12.246, 12.635], [12.055, 2.929, 0.813]], "Ge": [[2.522, 3.315, 7.033], [11.419, 10.731, 9.771], [0.933, 3.761, 2.567], [7.759, 11.298, 2.008], [12.345, 8.883, 13.751], [11.604, 12.787, 13.48], [3.765, 8.562, 5.181], [12.56, 6.594, 7.32], [6.279, 1.077, 0.625], [4.614, 13.645, 1.585], [10.378, 10.43, 7.421], [3.346, 0.566, 12.118], [4.402, 10.37, 0.005], [9.395, 1.224, 5.723], [3.751, 13.847, 4.938], [10.967, 3.187, 10.061], [5.465, 3.538, 0.825], [0.686, 5.774, 10.489], [3.293, 6.835, 6.997], [13.064, 6.627, 4.823], [1.362, 14.1, 7.549], [12.548, 13.955, 7.171], [12.681, 3.153, 4.782], [13.902, 12.104, 3.852], [9.636, 3.603, 6.576], [7.514, 0.378, 4.24], [1.064, 12.381, 0.55], [3.039, 5.317, 11.533], [9.555, 6.054, 12.413], [7.038, 6.77, 9.648], [8.982, 3.627, 12.787], [2.515, 5.54, 3.391], [11.927, 8.831, 11.287], [9.567, 7.43, 4.951], [13.21, 12.182, 8.882], [11.999, 4.126, 6.883], [12.519, 4.968, 13.567], [0.751, 8.501, 13.645], [4.332, 9.098, 2.293], [7.823, 9.026, 4.503], [5.361, 11.288, 6.953], [6.548, 4.076, 12.752], [11.775, 1.194, 13.181], [5.814, 10.624, 10.985], [5.919, 12.702, 4.93], [5.776, 2.768, 10.81], [12.4, 5.031, 11.053], [9.078, 9.844, 12.564]], "Te": [[4.278, 7.018, 9.46], [4.226, 4.864, 5.474], [9.884, 13.762, 7.698], [7.113, 2.346, 8.627], [3.96, 0.877, 7.249], [0.348, 8.409, 10.748], [8.482, 14.046, 1.755], [9.929, 12.212, 11.438], [11.045, 10.781, 0.963], [1.01, 10.312, 2.113], [3.259, 3.02, 10.097], [11.322, 1.091, 3.965], [3.167, 2.561, 13.98], [3.922, 6.414, 1.402], [0.978, 2.281, 4.99], [6.933, 6.697, 12.434], [11.601, 8.48, 3.732], [13.043, 10.461, 6.833], [13.996, 0.6, 11.852], [2.766, 10.495, 6.787], [6.3, 8.803, 6.652], [5.515, 12.562, 9.266], [8.598, 5.017, 4.636], [0.757, 5.806, 14.15], [3.747, 9.291, 11.874], [6.955, 8.322, 2.18], [1.221, 7.706, 4.19], [0.601, 0.126, 2.25], [1.011, 5.655, 7.787], [9.901, 7.631, 7.474], [6.137, 0.437, 12.044], [6.863, 11.33, 13.377], [1.578, 12.353, 9.573], [5.866, 2.321, 3.757], [10.84, 6.832, 0.483], [12.917, 2.266, 8.55], [8.969, 11.322, 4.515], [7.877, 9.365, 9.974], [9.53, 3.462, 1.161]]}}, "structure_relaxed_by_dft": {"cubic_cell_side_angstrom": 14.177, "positions_angstrom": {"As": [[1.787, 12.5, 5.345], [12.871, 4.915, 3.167], [3.459, 12.674, 13.87], [8.889, 4.094, 8.853], [3.524, 1.096, 3.044], [10.73, 6.822, 10.565], [5.676, 11.826, 2.828], [9.828, 1.632, 11.742], [13.941, 12.298, 12.529], [11.982, 2.866, 0.901]], "Ge": [[2.599, 3.358, 6.999], [11.397, 10.767, 9.795], [0.921, 3.871, 2.582], [7.991, 11.566, 1.822], [12.417, 8.859, 13.721], [11.709, 12.722, 13.506], [3.941, 8.611, 5.238], [12.644, 6.74, 7.43], [6.305, 1.031, 0.421], [4.699, 13.681, 1.558], [10.269, 10.364, 7.482], [3.298, 0.648, 12.1], [4.375, 10.349, 0.11], [9.389, 1.414, 5.619], [3.953, 13.708, 4.913], [10.908, 3.081, 10.057], [5.521, 3.425, 0.84], [0.64, 5.586, 10.564], [3.473, 6.928, 7.199], [13.059, 6.684, 4.882], [1.315, 14.098, 7.378], [12.398, 14.011, 7.084], [12.816, 3.236, 4.881], [13.954, 12.013, 3.742], [9.75, 3.736, 6.554], [7.651, 0.537, 3.977], [1.144, 12.367, 0.444], [2.873, 4.846, 12.023], [9.515, 6.081, 12.552], [7.192, 6.674, 9.92], [8.934, 3.654, 12.839], [2.462, 5.691, 3.439], [11.976, 8.821, 11.264], [9.567, 7.534, 5.02], [13.125, 12.201, 8.757], [12.131, 4.217, 6.992], [12.58, 4.882, 13.582], [0.828, 8.526, 13.588], [4.408, 9.278, 2.482], [7.917, 9.25, 4.488], [5.085, 11.454, 6.865], [6.464, 4.089, 12.726], [11.709, 1.106, 13.301], [5.599, 10.488, 11.023], [6.318, 12.824, 4.985], [5.771, 2.897, 10.617], [12.313, 4.982, 11.047], [8.956, 9.738, 12.548]], "Te": [[4.456, 6.547, 9.636], [4.221, 4.989, 5.427], [9.746, 13.882, 7.616], [7.002, 2.357, 8.357], [3.969, 0.801, 7.239], [0.321, 8.256, 10.676], [8.608, 0.054, 1.349], [9.886, 12.178, 11.581], [11.293, 10.782, 1.051], [1.129, 10.251, 1.977], [3.172, 2.841, 10.139], [11.498, 1.124, 4.079], [3.08, 2.655, 14.053], [3.808, 6.668, 1.433], [1.073, 2.304, 4.947], [6.891, 6.751, 12.692], [11.609, 8.576, 3.792], [12.924, 10.263, 6.916], [13.995, 0.676, 11.939], [2.53, 10.391, 6.726], [6.376, 9.072, 6.67], [5.201, 12.447, 9.344], [8.643, 5.127, 4.619], [0.8, 5.891, 0.111], [3.664, 8.998, 12.157], [6.975, 8.329, 2.285], [1.193, 7.793, 4.363], [0.461, 0.006, 2.14], [1.104, 5.739, 7.85], [9.85, 7.529, 7.559], [6.11, 0.514, 11.97], [6.772, 11.286, 13.308], [1.469, 12.41, 9.478], [5.827, 2.432, 3.729], [10.964, 6.762, 0.506], [12.934, 2.166, 8.556], [9.199, 11.501, 4.314], [7.824, 9.401, 10.025], [9.482, 3.563, 1.234]]}}, "run_times": ["melt and quench on a learned NEP in LAMMPS, and an anneal on PET-MAD-S 1.6, 6 runs (97 to 103 atoms): 912 to 1,251 s each on 4 vCPUs (AMD EPYC).", "r²SCAN+rVV10 relaxation in VASP, 6 runs (97 to 103 atoms): 560 to 1,204 s each on 16 vCPUs (AMD EPYC, Intel Xeon).", "r²SCAN response to a field in VASP, with no result, 2 runs: 115 to 136 s each on 16 vCPUs (AMD EPYC).", "r²SCAN+rVV10 elastic constants in VASP, 6 runs (97 to 103 atoms): 551 to 1,075 s each on 16 vCPUs (Intel Xeon).", "HSE06 levels in VASP, 4 runs (97 to 103 atoms): 115 to 286 s each on 16 vCPUs (AMD EPYC).", "r²SCAN optical spectrum in VASP, 4 runs (97 to 103 atoms): 284 to 574 s each on 16 vCPUs (AMD EPYC, Intel Xeon).", "r²SCAN response to a field in VASP, 2 runs (97 to 103 atoms): 2,121 to 2,762 s each on 16 vCPUs (AMD EPYC, Intel Xeon).", "r²SCAN+rVV10 force constants in VASP (97 atoms): 370 s on 16 vCPUs (Intel Xeon)."]}